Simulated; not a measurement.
{"material": "AlN with Er on 41.7% of the cation sites, stress-free", "wanted": "its permittivity, stiffness and piezoelectric constants", "series": ["AlN with 20 X on cation sites, in a cell of 48 formula units, stress-free: the element X changes", "AlN with n Er on cation sites, in a cell of 48 formula units, stress-free: the number n changes"], "method": "Plane-wave PAW DFT in our DFT code, at 0 K, in a neutral periodic cell of 48 formula units, Al28Er20N48, with a smooth cutoff centred at 570 eV (510 in HSE06). Structures were searched with the learned potential PET-MAD, and relaxed on the forces of r²SCAN+rVV10. The cations are in one fixed quasi-random arrangement. The cell's a and c are relaxed, and it keeps its hexagonal shape. The 4f shell of Er is held in the core. Values in r²SCAN, PBEsol, LDA and HSE06 are each relaxed again in that functional, on its own lattice. Gaps are between the last filled and the first empty level on four k-points that include Γ, after a search for lower electronic states. Optical permittivities and Born charges are by perturbation theory, on k-points that our DFT code refines. The ions' harmonic response, the stiffness and the Berry phases are by finite differences on the k-point (¼, ¼, ¼), and in HSE06 on those four points.", "definitions": "Permittivities are relative and at fixed strain, stiffnesses are at fixed field, and piezoelectric constants are the proper ones. All are those of one domain, with no part from moving walls, hopping defects or a change of phase. Axis 3 is c, from a cation to the anion that it bonds along c, and the tensors are averaged about it. d33f = e33/C33 and e31f = e31 − e33·C13/C33 are a clamped film's, kt² = e33²/(e33² + ε₀·ε33·C33), and the sound speed is the longitudinal one at open circuit. The effective polar frequency is that at which one vibration with all the Born charges' strength would give the ions' part of the permittivity. The shifts are means along axis 3, for a field or a strain along it, and linearity is tested only there. Coordinations are Hoppe's effective ones.", "known_errors": ["Mean errors of r²SCAN+rVV10 against measurements at room temperature, with marks that were set beforehand: undoped wurtzites' stiffness, 5% on 15 values (mark 10%); undoped wurtzites' piezoelectric constants, 17% on 6 values (mark 20%); undoped wurtzites' static permittivity, 8% on 5 values (mark 15%); AlScN's stiffness, 5% on 14 values (mark 10%) and 8% on 6 changes with doping (mark 50%); AlScN's piezoelectric constants e, 10% on 11 values (mark 20%) and 22% on 2 changes with doping (mark 50%); AlScN's piezoelectric constants d, 13% on 7 values (mark 30%); d33 in wurtzite alloys other than AlScN, 57% on 4 values (mark 30%), which misses; their gain in d33, 37% on 6 changes with doping (mark 50%); AlN alloys' coupling, 36% on 7 values (mark 30%) and 65% on 2 changes with doping (mark 50%), which misses; AlN alloys' sound speed, 6% on 5 values (mark 7%) and 20% on 3 changes with doping (mark 50%); AlN alloys' static permittivity, 19% on 8 values (mark 20%); wurtzites' optical permittivity, 12% on 11 values (mark 10%) and 37% on 5 changes with doping (mark 50%), which misses.", "For AlN and its alloys alone, the sizes were off by these amounts: static permittivity −35 to +15% (9 values); constants e −13 to +24% (14 values); constants d −22 to +28% (9 values); coupling −4 to +94% (7 values); stiffness −16 to +14% (19 values); optical permittivity −6 to −3% (3 values).", "Most alloys' measured values are films' or resonators', and laboratories differ by up to about half, so that error may not all be the method's. Strained films, GaN's piezoelectric constants and hosts other than AlN, GaN and ZnO weren't checked against measurements.", "Against denser k-meshes, in three alloys, the semilocal permittivities, stiffnesses and e33 moved by 0.2% at most, and the shears' e by under 2%.", "In 8 polar cells VASP, along our DFT code's patterns of shifts, differed on average by 12.6% in the ions' part of ε33, 1.2% in e33 and 0.3% in C33.", "In 12 nitride alloys, the standard deviation between two or three quasi-random arrangements was 0 to 8% in e33, 1 to 12% in d33f and 0 to 5% in ε33."], "phases": {"wurtzite": {"static_permittivity_33": {"r²SCAN+rVV10": 13.23, "r²SCAN": 13.24, "PBEsol": 13.98, "LDA": 13.72, "HSE06": 13.21}, "static_permittivity_11": {"r²SCAN+rVV10": 10.28, "r²SCAN": 10.34, "PBEsol": 10.77, "LDA": 10.56, "HSE06": 10.21}, "optical_permittivity_33": {"r²SCAN+rVV10": 5.43, "r²SCAN": 5.4, "PBEsol": 5.97, "LDA": 5.92, "HSE06": 5.17}, "optical_permittivity_11": {"r²SCAN+rVV10": 5.31, "r²SCAN": 5.27, "PBEsol": 5.8, "LDA": 5.77, "HSE06": 5.03}, "e33_C_per_m2": {"r²SCAN+rVV10": 2.23, "r²SCAN": 2.14, "PBEsol": 2.31, "LDA": 2.4, "HSE06": 2.22}, "e31_C_per_m2": {"r²SCAN+rVV10": -0.74, "r²SCAN": -0.71, "PBEsol": -0.74, "LDA": -0.77, "HSE06": -0.73}, "e15_C_per_m2": {"r²SCAN+rVV10": -0.35, "r²SCAN": -0.33, "PBEsol": -0.34, "LDA": -0.36, "HSE06": -0.33}, "d33_pm_per_V": {"r²SCAN+rVV10": 23.8, "r²SCAN": 22.1, "PBEsol": 28.3, "LDA": 29.0, "HSE06": 23.8}, "d31_pm_per_V": {"r²SCAN+rVV10": -10.1, "r²SCAN": -9.3, "PBEsol": -11.7, "LDA": -12.1, "HSE06": -10.1}, "d15_pm_per_V": {"r²SCAN+rVV10": -4.7, "r²SCAN": -4.4, "PBEsol": -4.8, "LDA": -4.9, "HSE06": -4.3}, "d33f_pm_per_V": {"r²SCAN+rVV10": 11.14, "r²SCAN": 10.66, "PBEsol": 12.57, "LDA": 12.51, "HSE06": 11.26}, "e31f_C_per_m2": {"r²SCAN+rVV10": -2.14, "r²SCAN": -2.02, "PBEsol": -2.28, "LDA": -2.41, "HSE06": -2.11}, "thickness_coupling_kt2_percent": {"r²SCAN+rVV10": 17.5, "r²SCAN": 16.3, "PBEsol": 19.0, "LDA": 19.8, "HSE06": 17.6}, "C33_GPa": {"r²SCAN+rVV10": 200, "r²SCAN": 201, "PBEsol": 184, "LDA": 192, "HSE06": 197}, "C11_GPa": {"r²SCAN+rVV10": 243, "r²SCAN": 241, "PBEsol": 233, "LDA": 245, "HSE06": 240}, "C12_GPa": {"r²SCAN+rVV10": 129, "r²SCAN": 125, "PBEsol": 126, "LDA": 135, "HSE06": 124}, "C13_GPa": {"r²SCAN+rVV10": 126, "r²SCAN": 123, "PBEsol": 123, "LDA": 131, "HSE06": 123}, "C44_GPa": {"r²SCAN+rVV10": 75, "r²SCAN": 75, "PBEsol": 71, "LDA": 74, "HSE06": 76}, "sound_speed_along_c_km_per_s": {"r²SCAN+rVV10": 6.17, "r²SCAN": 6.16, "PBEsol": 5.96, "LDA": 6.04, "HSE06": 6.15}, "gap_eV": {"r²SCAN+rVV10": 3.05, "r²SCAN": 3.07, "PBEsol": 2.54, "LDA": 2.68, "HSE06": 3.71}, "lattice_constants_A": {"r²SCAN+rVV10": [3.395, 5.189], "r²SCAN": [3.4, 5.209], "PBEsol": [3.4, 5.174], "LDA": [3.372, 5.124], "HSE06": [3.405, 5.197]}, "what_explains_them_in_r²SCAN+rVV10": {"c_over_a": 1.528, "mean_u": 0.3952, "least_and_most_buckling_of_a_column_A": [0.27, 0.76], "volume_per_cation_site_A3": 25.9, "density_g_per_cm3": 6.375, "by_element": {"Al": {"coordination": 3.9, "bond_A": 1.926, "bader_charge_e": 2.48, "born_charge_11_33_e": [2.65, 2.76], "shift_against_N_pm_per_MV_per_cm": 0.29, "shift_against_N_pm_per_percent_of_strain": 0.93}, "Er": {"coordination": 4.0, "bond_A": 2.211, "bader_charge_e": 1.89, "born_charge_11_33_e": [3.0, 3.22], "shift_against_N_pm_per_MV_per_cm": 0.47, "shift_against_N_pm_per_percent_of_strain": 2.23}, "N": {"coordination": 3.4, "bond_A": 1.992, "bader_charge_e": -2.23, "born_charge_11_33_e": [-2.79, -2.95]}}, "largest_shear_stress_that_the_held_shape_leaves_GPa": 1.2, "effective_polar_frequency_11_33_per_cm": [530, 446], "ions'_part_of_the_permittivity_33": {"linear": 7.8, "between fields of ±1 MV/cm": 7.78}, "with_the_ions_clamped": {"e33_C_per_m2": -0.51, "C33_GPa": 339}, "ions'_part_of_e33_C_per_m2": {"linear": 2.74, "between strains of ±0.5%": 2.75}}}}, "changes": {"from": "AlN, stress-free", "the wurtzite phase's static permittivity along c": {"r²SCAN+rVV10": 4.08, "r²SCAN": 4.07, "PBEsol": 4.19, "LDA": 4.19, "HSE06": 4.06, "methods_agree_on_the_sign": "yes"}, "the wurtzite phase's e33, in C/m²": {"r²SCAN+rVV10": 0.72, "r²SCAN": 0.68, "PBEsol": 0.72, "LDA": 0.76, "HSE06": 0.69, "methods_agree_on_the_sign": "yes"}, "the wurtzite phase's d33 with its plane clamped, in pm/V": {"r²SCAN+rVV10": 7.22, "r²SCAN": 6.85, "PBEsol": 8.09, "LDA": 8.08, "HSE06": 7.24, "methods_agree_on_the_sign": "yes"}, "the wurtzite phase's thickness coupling kt², in %": {"r²SCAN+rVV10": 10.7, "r²SCAN": 9.9, "PBEsol": 11.4, "LDA": 11.9, "HSE06": 10.5, "methods_agree_on_the_sign": "yes"}, "the wurtzite phase's C33, in GPa": {"r²SCAN+rVV10": -184, "r²SCAN": -183, "PBEsol": -170, "LDA": -179, "HSE06": -184, "methods_agree_on_the_sign": "yes"}}, "r²SCAN+rVV10_structure_of_the_wurtzite_phase": {"cell_A": [[10.186, 0.0, 0.0], [0.0, 11.761, 0.0], [0.0, 0.0, 10.378]], "fractional_positions": {"Al": "0.9995 0.0071 0.9883; 0.1653 0.2384 0.9927; 0.9903 0.0108 0.5086; 0.1429 0.2553 0.5110; 0.9928 0.1688 0.7528; 0.1528 0.4086 0.7531; 0.9918 0.6706 0.2672; 0.1508 0.9227 0.2584; 0.9867 0.4936 0.5188; 0.9902 0.6697 0.7436; 0.1561 0.9210 0.7500; 0.3344 0.1746 0.2634; 0.5063 0.4077 0.2671; 0.5176 0.2490 0.5047; 0.5033 0.7520 0.9991; 0.5200 0.9231 0.2559; 0.5088 0.9092 0.7514; 0.8349 0.2508 0.9854; 0.6822 0.0018 0.5113; 0.8360 0.2504 0.5206; 0.6787 0.1633 0.7440; 0.8304 0.4151 0.7483; 0.6603 0.4933 0.9958; 0.8424 0.9094 0.2598; 0.6857 0.4987 0.5118; 0.8329 0.7423 0.5087; 0.6757 0.6662 0.7571; 0.8439 0.9190 0.7396", "Er": "0.0048 0.1543 0.2443; 0.1565 0.4081 0.2444; 0.9889 0.4947 0.9791; 0.1459 0.7648 0.0090; 0.1457 0.7630 0.4912; 0.3352 0.9971 0.0069; 0.5048 0.2519 0.0009; 0.3372 0.0063 0.4765; 0.3266 0.1606 0.7296; 0.5103 0.4169 0.7312; 0.3333 0.4952 0.0011; 0.3356 0.6765 0.2460; 0.3263 0.4873 0.4905; 0.5218 0.7562 0.5023; 0.3266 0.6776 0.7496; 0.6808 0.9978 0.9843; 0.6749 0.1612 0.2587; 0.8309 0.4186 0.2561; 0.8305 0.7567 0.9918; 0.6706 0.6627 0.2382", "N": "0.9973 0.9784 0.1739; 0.1861 0.2309 0.1770; 0.9881 0.1695 0.4606; 0.1295 0.4072 0.4543; 0.0001 0.0084 0.6904; 0.1379 0.2562 0.6917; 0.9986 0.1677 0.9420; 0.1624 0.3912 0.9393; 0.9962 0.5270 0.1899; 0.1454 0.7632 0.2344; 0.9768 0.6490 0.4531; 0.1370 0.9459 0.4329; 0.9946 0.4993 0.7080; 0.1375 0.7643 0.7066; 0.9946 0.6675 0.9206; 0.1516 0.9368 0.9300; 0.3405 0.0042 0.2323; 0.4894 0.2515 0.2191; 0.3277 0.1987 0.4566; 0.5328 0.4083 0.4582; 0.3355 0.9685 0.6969; 0.5220 0.2337 0.6867; 0.3231 0.1703 0.9377; 0.5108 0.4236 0.9367; 0.3491 0.4874 0.2313; 0.5072 0.7764 0.1862; 0.3340 0.6739 0.4642; 0.5350 0.9336 0.4355; 0.3079 0.4910 0.7088; 0.5268 0.7518 0.7096; 0.3374 0.6817 0.9740; 0.5068 0.8997 0.9310; 0.6847 0.9822 0.1991; 0.8404 0.2516 0.1684; 0.6812 0.1644 0.4704; 0.8340 0.4081 0.4729; 0.6753 0.9969 0.6990; 0.8351 0.2505 0.7029; 0.6847 0.1735 0.9278; 0.8069 0.4062 0.9325; 0.6452 0.4821 0.1797; 0.8523 0.7577 0.2059; 0.6903 0.6504 0.4489; 0.8395 0.9149 0.4528; 0.6926 0.5147 0.6927; 0.8314 0.7531 0.6967; 0.6511 0.6537 0.9486; 0.8609 0.9267 0.9173"}}, "run_times": ["one phase's search with PET-MAD, and its r²SCAN+rVV10 relaxations in our DFT code (96 atoms): 243 s on 4 vCPUs (AMD EPYC).", "one phase's search with PET-MAD, and its r²SCAN+rVV10 relaxations in our DFT code (96 atoms): 216 s on 8 vCPUs (AMD EPYC).", "r²SCAN+rVV10 relaxations and responses to fields and strains, for 1 phase, in our DFT code (96 atoms): 1,252 s on 8 vCPUs (AMD EPYC).", "the phases relaxed again in r²SCAN, in our DFT code, with steps from PET-MAD (96 atoms): 54 s on 4 vCPUs (AMD EPYC).", "r²SCAN relaxations and responses to fields and strains, for 1 phase, in our DFT code (96 atoms): 999 s on 8 vCPUs (AMD EPYC).", "the phases relaxed again in PBEsol, in our DFT code, with steps from PET-MAD (96 atoms): 55 s on 4 vCPUs (AMD EPYC).", "PBEsol relaxations and responses to fields and strains, for 1 phase, in our DFT code (96 atoms): 550 s on 8 vCPUs (AMD EPYC).", "the phases relaxed again in LDA, in our DFT code, with steps from PET-MAD (96 atoms): 65 s on 4 vCPUs (AMD EPYC).", "LDA relaxations and responses to fields and strains, for 1 phase, in our DFT code (96 atoms): 451 s on 8 vCPUs (AMD EPYC).", "HSE06 relaxations and responses to fields and strains, for 1 phase, in our DFT code (96 atoms): 166 s on one H200."]}